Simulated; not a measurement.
{"formula": "Mg3(SO4)2(OH)2", "space_group": "P4_32_12", "property": "electric field gradients and quadrupole couplings", "method": {"name": "r²SCAN", "program": "dft", "known_error": "In our tests on 74 crystals, 83 quadrupole couplings of various elements lay typically 10% from the measured ones, and within 25% four times in five, though small ones can be far off."}, "notes": ["The gradients are for atoms at rest. Vzz is the tensor's principal value of largest size. A coupling is the size of eQVzz/h, for the isotope's tabulated quadrupole moment Q (Stone, IAEA, INDC(NDS)-0833, 2021). A site's number counts its element's sites in the structure's order.", "Our tests had no ²H. Where water or a CH₃, NH₃ or NH₄ group turns, a measured coupling is an average, and can be far smaller.", "The remaining notes are on the crystal's structure and ground state.", "The gap in r²SCAN is typically 20 to 30% too narrow, by our tests."], "caution": "Some of these results are doubtful; see the notes after them.", "values": {"sites": {"Mg1": {"Vzz_1e21_V_per_m2": -2.33, "asymmetry": 0.09, "Vzz_axis": "towards a neighbouring O", "isotope": "25Mg", "quadrupole_coupling_size_MHz": 11.2, "highest_NQR_line_MHz": 3.36}, "Mg2": {"Vzz_1e21_V_per_m2": -1.68, "asymmetry": 0.32, "Vzz_axis": "towards a neighbouring O", "isotope": "25Mg", "quadrupole_coupling_size_MHz": 8.1, "highest_NQR_line_MHz": 2.38}, "H": {"Vzz_1e21_V_per_m2": 4.22, "asymmetry": 0.04, "isotope": "2H", "quadrupole_coupling_size_MHz": 0.291, "highest_NQR_line_MHz": 0.222}, "S": {"Vzz_1e21_V_per_m2": 1.49, "asymmetry": 0.86, "isotope": "33S", "quadrupole_coupling_size_MHz": 2.5, "highest_NQR_line_MHz": 1.39}, "O1": {"Vzz_1e21_V_per_m2": 12.2, "asymmetry": 0.15, "isotope": "17O", "quadrupole_coupling_size_MHz": 7.55, "highest_NQR_line_MHz": 2.26}, "O2": {"Vzz_1e21_V_per_m2": 13.9, "asymmetry": 0.08, "isotope": "17O", "quadrupole_coupling_size_MHz": 8.6, "highest_NQR_line_MHz": 2.58}, "O3": {"Vzz_1e21_V_per_m2": 13.8, "asymmetry": 0.03, "isotope": "17O", "quadrupole_coupling_size_MHz": 8.53, "highest_NQR_line_MHz": 2.56}, "O4": {"Vzz_1e21_V_per_m2": 14.3, "asymmetry": 0.15, "isotope": "17O", "quadrupole_coupling_size_MHz": 8.85, "highest_NQR_line_MHz": 2.64}, "O5": {"Vzz_1e21_V_per_m2": 14.4, "asymmetry": 0.16, "isotope": "17O", "quadrupole_coupling_size_MHz": 8.9, "highest_NQR_line_MHz": 2.66}}}, "structure": {"cell": {"a": 7.457, "c": 12.91}, "sites": [["Mg", "4a", 0.1236, 0.1236, 0], ["Mg", "8b", 0.1018, 0.3564, 0.7563], ["H", "8b", 0.1023, 0.821, 0.3592], ["S", "8b", 0.0023, 0.7494, 0.8726], ["O", "8b", 0.0115, 0.7426, 0.3876], ["O", "8b", 0.1082, 0.1388, 0.3052], ["O", "8b", 0.1108, 0.3579, 0.4413], ["O", "8b", 0.118, 0.6276, 0.8101], ["O", "8b", 0.1243, 0.8666, 0.9336]], "relaxed_in": "r²SCAN", "starting_structure": "a measured one from the Crystallography Open Database"}, "ground_state": {"method": "r²SCAN", "program": "dft", "energy_above_hull_meV_per_atom": 0, "magnetic_order": "none"}, "notes_on_the_results": {"notes": ["Where the asymmetry is near 1, Vzz's sign and axis say little.", "The remaining notes are on the crystal's structure and ground state.", "Learned potentials relaxed some other structures of this formula and put them higher, and DFT didn't calculate them, so one may still be lower."]}, "run_times": {"this_property": ["r²SCAN single point with electric field gradients (68 atoms, 75 k-points): 34 s on 16 vCPUs (AMD EPYC)."]}}